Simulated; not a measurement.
{"material": "ZnO with Li on 4.17% of the cation sites and compensating vacancies on 2.08% of the O sites, stress-free", "wanted": "its permittivity, stiffness and piezoelectric constants", "series": ["ZnO with 2n Li on cation sites and n anion vacancies, in a cell of 48 formula units, stress-free: the number n changes"], "method": "Plane-wave PAW DFT in our DFT code, at 0 K, in a neutral periodic cell of 48 formula units, Zn46Li2O47, with a smooth cutoff centred at 570 eV (510 in HSE06). Structures were searched with the learned potential PET-MAD, and relaxed on the forces of r²SCAN+rVV10. The cations are in one fixed quasi-random arrangement. Vacancies and guest anions are on the lowest sites that a search of the stress-free phase found. The cell's a and c are relaxed, and it keeps its hexagonal shape. Values in r²SCAN, PBEsol, LDA and HSE06 are each relaxed again in that functional, on its own lattice. Gaps are between the last filled and the first empty level on four k-points that include Γ, after a search for lower electronic states. Optical permittivities and Born charges are by perturbation theory, on k-points that our DFT code refines. The ions' harmonic response, the stiffness and the Berry phases are by finite differences on a shifted 2×2×2 k-mesh, and in HSE06 on those four points.", "definitions": "Permittivities are relative and at fixed strain, stiffnesses are at fixed field, and piezoelectric constants are the proper ones. All are those of one domain, with no part from moving walls, hopping defects or a change of phase. Axis 3 is c, from a cation to the anion that it bonds along c, and the tensors are averaged about it. d33f = e33/C33 and e31f = e31 − e33·C13/C33 are a clamped film's, kt² = e33²/(e33² + ε₀·ε33·C33), and the sound speed is the longitudinal one at open circuit. The effective polar frequency is that at which one vibration with all the Born charges' strength would give the ions' part of the permittivity. The shifts are means along axis 3, for a field or a strain along it, and linearity is tested only there. Coordinations are Hoppe's effective ones.", "known_errors": ["Mean errors of r²SCAN+rVV10 against measurements at room temperature, with marks that were set beforehand: undoped wurtzites' stiffness, 5% on 15 values (mark 10%); undoped wurtzites' piezoelectric constants, 17% on 6 values (mark 20%); undoped wurtzites' static permittivity, 8% on 5 values (mark 15%); d33 in wurtzite alloys other than AlScN, 57% on 4 values (mark 30%), which misses; their gain in d33, 37% on 6 changes with doping (mark 50%); wurtzites' optical permittivity, 12% on 11 values (mark 10%) and 37% on 5 changes with doping (mark 50%), which misses.", "For ZnO and its alloys alone, the sizes were off by these amounts: static permittivity +12 to +18% (2 values); constants e +9 to +43% (3 values); constants d +71 to +122% (2 values); stiffness −19 to +14% (5 values); optical permittivity +13 to +20% (7 values).", "Most alloys' measured values are films' or resonators', and laboratories differ by up to about half, so that error may not all be the method's. Strained films, GaN's piezoelectric constants and hosts other than AlN, GaN and ZnO weren't checked against measurements.", "Against denser k-meshes, in three alloys, the semilocal permittivities, stiffnesses and e33 moved by 0.2% at most, and the shears' e by under 2%.", "In 8 polar cells VASP, along our DFT code's patterns of shifts, differed on average by 12.6% in the ions' part of ε33, 1.2% in e33 and 0.3% in C33.", "In 12 nitride alloys, the standard deviation between two or three quasi-random arrangements was 0 to 8% in e33, 1 to 12% in d33f and 0 to 5% in ε33."], "phases": {"wurtzite": {"static_permittivity_33": {"r²SCAN+rVV10": 9.43, "r²SCAN": 9.53, "PBEsol": 10.61, "LDA": 9.94, "HSE06": 8.97}, "static_permittivity_11": {"r²SCAN+rVV10": 8.55, "r²SCAN": 8.61, "PBEsol": 9.71, "LDA": 9.14, "HSE06": 7.93}, "optical_permittivity_33": {"r²SCAN+rVV10": 4.36, "r²SCAN": 4.3, "PBEsol": 5.13, "LDA": 4.96, "HSE06": 3.7}, "optical_permittivity_11": {"r²SCAN+rVV10": 4.32, "r²SCAN": 4.26, "PBEsol": 5.11, "LDA": 4.94, "HSE06": 3.66}, "e33_C_per_m2": {"r²SCAN+rVV10": 1.28, "r²SCAN": 1.22, "PBEsol": 1.2, "LDA": 1.27, "HSE06": 1.13}, "e31_C_per_m2": {"r²SCAN+rVV10": -0.66, "r²SCAN": -0.62, "PBEsol": -0.63, "LDA": -0.67, "HSE06": -0.55}, "e15_C_per_m2": {"r²SCAN+rVV10": -0.5, "r²SCAN": -0.47, "PBEsol": -0.47, "LDA": -0.51, "HSE06": -0.41}, "d33_pm_per_V": {"r²SCAN+rVV10": 13.5, "r²SCAN": 12.4, "PBEsol": 12.5, "LDA": 12.5, "HSE06": 10.6}, "d31_pm_per_V": {"r²SCAN+rVV10": -6.7, "r²SCAN": -6.1, "PBEsol": -6.2, "LDA": -6.3, "HSE06": -5.1}, "d15_pm_per_V": {"r²SCAN+rVV10": -14.9, "r²SCAN": -13.4, "PBEsol": -14.1, "LDA": -14.6, "HSE06": -10.4}, "d33f_pm_per_V": {"r²SCAN+rVV10": 6.39, "r²SCAN": 6.12, "PBEsol": 6.14, "LDA": 5.9, "HSE06": 5.67}, "e31f_C_per_m2": {"r²SCAN+rVV10": -1.35, "r²SCAN": -1.25, "PBEsol": -1.24, "LDA": -1.33, "HSE06": -1.1}, "thickness_coupling_kt2_percent": {"r²SCAN+rVV10": 8.9, "r²SCAN": 8.1, "PBEsol": 7.3, "LDA": 7.8, "HSE06": 7.5}, "C33_GPa": {"r²SCAN+rVV10": 201, "r²SCAN": 200, "PBEsol": 196, "LDA": 215, "HSE06": 199}, "C11_GPa": {"r²SCAN+rVV10": 194, "r²SCAN": 194, "PBEsol": 187, "LDA": 203, "HSE06": 197}, "C12_GPa": {"r²SCAN+rVV10": 123, "r²SCAN": 118, "PBEsol": 114, "LDA": 127, "HSE06": 111}, "C13_GPa": {"r²SCAN+rVV10": 108, "r²SCAN": 103, "PBEsol": 100, "LDA": 112, "HSE06": 96}, "C44_GPa": {"r²SCAN+rVV10": 34, "r²SCAN": 35, "PBEsol": 33, "LDA": 35, "HSE06": 40}, "sound_speed_along_c_km_per_s": {"r²SCAN+rVV10": 6.3, "r²SCAN": 6.28, "PBEsol": 6.18, "LDA": 6.37, "HSE06": 6.28}, "gap_eV": {"r²SCAN+rVV10": 1.18, "r²SCAN": 1.24, "PBEsol": 0.75, "LDA": 0.82, "HSE06": 2.5}, "lattice_constants_A": {"r²SCAN+rVV10": [3.23, 5.193], "r²SCAN": [3.241, 5.21], "PBEsol": [3.235, 5.211], "LDA": [3.192, 5.15], "HSE06": [3.255, 5.219]}, "what_explains_them_in_r²SCAN+rVV10": {"c_over_a": 1.608, "mean_u": 0.3811, "least_and_most_buckling_of_a_column_A": [0.29, 0.66], "volume_per_cation_site_A3": 23.46, "density_g_per_cm3": 5.563, "by_element": {"Zn": {"coordination": 3.9, "bond_A": 1.961, "bader_charge_e": 1.28, "born_charge_11_33_e": [2.07, 2.1], "shift_against_O_pm_per_MV_per_cm": 0.33, "shift_against_O_pm_per_percent_of_strain": 1.34}, "Li": {"coordination": 3.5, "bond_A": 1.916, "bader_charge_e": 0.89, "born_charge_11_33_e": [1.0, 1.09], "shift_against_O_pm_per_MV_per_cm": 0.2, "shift_against_O_pm_per_percent_of_strain": 1.34}, "O": {"coordination": 4.0, "bond_A": 1.961, "bader_charge_e": -1.29, "born_charge_11_33_e": [-2.06, -2.1]}}, "vacancies'_and_guest_anions'_sites": [{"what": "anion vacancy", "bonded_sites": ["Li", "Zn", "Zn", "Zn"], "nearest_dopant_A": 2.0}], "effective_polar_frequency_11_33_per_cm": [406, 377], "ions'_part_of_the_permittivity_33": {"linear": 5.07, "between fields of ±1 MV/cm": 5.07}, "with_the_ions_clamped": {"e33_C_per_m2": -0.62, "C33_GPa": 297}, "ions'_part_of_e33_C_per_m2": {"linear": 1.9, "between strains of ±0.5%": 1.91}}}}, "changes": {"from": "ZnO, stress-free", "the wurtzite phase's static permittivity along c": {"r²SCAN+rVV10": -0.09, "r²SCAN": -0.12, "PBEsol": -0.25, "LDA": -0.17, "HSE06": -0.07, "methods_agree_on_the_sign": "yes"}, "the wurtzite phase's e33, in C/m²": {"r²SCAN+rVV10": -0.05, "r²SCAN": -0.04, "PBEsol": -0.05, "LDA": -0.05, "HSE06": -0.03, "methods_agree_on_the_sign": "yes"}, "the wurtzite phase's d33 with its plane clamped, in pm/V": {"r²SCAN+rVV10": 0.44, "r²SCAN": 0.41, "PBEsol": 0.39, "LDA": 0.39, "HSE06": 0.37, "methods_agree_on_the_sign": "yes"}, "the wurtzite phase's thickness coupling kt², in %": {"r²SCAN+rVV10": 0.3, "r²SCAN": 0.3, "PBEsol": 0.4, "LDA": 0.3, "HSE06": 0.4, "methods_agree_on_the_sign": "yes"}, "the wurtzite phase's C33, in GPa": {"r²SCAN+rVV10": -22, "r²SCAN": -21, "PBEsol": -21, "LDA": -24, "HSE06": -20, "methods_agree_on_the_sign": "yes"}}, "r²SCAN+rVV10_structure_of_the_wurtzite_phase": {"cell_A": [[9.691, 0.0, 0.0], [0.0, 11.19, 0.0], [0.0, 0.0, 10.387]], "fractional_positions": {"Zn": "0.9994 0.9996 0.9999; 0.1664 0.2490 0.9974; 0.9992 0.1649 0.2508; 0.1635 0.4114 0.2507; 0.0047 0.9997 0.4997; 0.1706 0.2460 0.4994; 0.0004 0.1659 0.7486; 0.1654 0.4154 0.7505; 0.0000 0.5002 0.0008; 0.1651 0.7515 0.9989; 0.9934 0.6696 0.2495; 0.1661 0.9193 0.2556; 0.0013 0.5000 0.4998; 0.1655 0.7559 0.5031; 0.9992 0.6664 0.7513; 0.1684 0.9190 0.7478; 0.3320 0.0015 0.9963; 0.4998 0.2502 0.0000; 0.3307 0.1696 0.2532; 0.5051 0.4164 0.2516; 0.4980 0.2453 0.4995; 0.3333 0.1652 0.7466; 0.5022 0.4149 0.7508; 0.3341 0.4978 0.9996; 0.5016 0.7503 0.9501; 0.2956 0.6473 0.2672; 0.4965 0.9552 0.2718; 0.3356 0.4945 0.5033; 0.5039 0.7502 0.5016; 0.3291 0.6640 0.7455; 0.4972 0.9230 0.7408; 0.6676 0.0008 0.9997; 0.8345 0.2506 0.9989; 0.6698 0.1714 0.2496; 0.8330 0.4185 0.2494; 0.6693 0.9999 0.5026; 0.8342 0.2502 0.5000; 0.6675 0.1676 0.7506; 0.8345 0.4160 0.7500; 0.6678 0.4996 0.0049; 0.8327 0.7501 0.0046; 0.8325 0.9148 0.2517; 0.6673 0.5002 0.4975; 0.8330 0.7499 0.4968; 0.6727 0.6633 0.7428; 0.8348 0.9160 0.7507", "Li": "0.3304 0.0005 0.5043; 0.6952 0.6516 0.2643", "O": "0.9991 0.9992 0.1895; 0.1650 0.2483 0.1873; 0.0003 0.1671 0.4400; 0.1679 0.4158 0.4399; 0.9995 0.9997 0.6903; 0.1662 0.2505 0.6898; 0.9997 0.1660 0.9389; 0.1666 0.4170 0.9408; 0.0023 0.5018 0.1909; 0.1673 0.7515 0.1896; 0.0029 0.6666 0.4394; 0.1684 0.9171 0.4408; 0.0006 0.5004 0.6901; 0.1654 0.7499 0.6924; 0.9994 0.6669 0.9413; 0.1661 0.9166 0.9397; 0.3321 0.0001 0.1865; 0.4995 0.2493 0.1898; 0.3343 0.1645 0.4389; 0.5011 0.4142 0.4410; 0.3315 0.0011 0.6906; 0.5010 0.2496 0.6901; 0.3339 0.1679 0.9386; 0.5012 0.4174 0.9407; 0.3339 0.4977 0.1905; 0.3340 0.6650 0.4452; 0.5017 0.9157 0.4461; 0.3339 0.4978 0.6922; 0.5002 0.7493 0.6976; 0.3320 0.6656 0.9411; 0.5004 0.9186 0.9386; 0.6655 0.0011 0.1903; 0.8357 0.2514 0.1889; 0.6682 0.1660 0.4391; 0.8351 0.4166 0.4396; 0.6691 0.0007 0.6920; 0.8339 0.2500 0.6900; 0.6671 0.1672 0.9409; 0.8339 0.4174 0.9399; 0.6670 0.5008 0.1915; 0.8296 0.7508 0.1912; 0.6666 0.6662 0.4426; 0.8353 0.9177 0.4410; 0.6676 0.4974 0.6888; 0.8355 0.7505 0.6882; 0.6693 0.6649 0.9369; 0.8324 0.9159 0.9407"}}, "run_times": ["one phase's search with PET-MAD, and its r²SCAN+rVV10 relaxations in our DFT code, 2 runs (95 atoms): 279 to 604 s each on 8 vCPUs (Intel Xeon).", "r²SCAN+rVV10 relaxations and responses to fields and strains, for 1 phase, in our DFT code (95 atoms): 106 s on one H100.", "the phases relaxed again in r²SCAN, in our DFT code, with steps from PET-MAD (95 atoms): 31 s on 8 vCPUs (AMD EPYC).", "r²SCAN relaxations and responses to fields and strains, for 1 phase, in our DFT code (95 atoms): 4,198 s on 16 vCPUs (AMD EPYC 9755).", "the phases relaxed again in PBEsol, in our DFT code, with steps from PET-MAD (95 atoms): 90 s on 8 vCPUs (Intel Xeon).", "PBEsol relaxations and responses to fields and strains, for 1 phase, in our DFT code (95 atoms): 65 s on one H100.", "the phases relaxed again in LDA, in our DFT code, with steps from PET-MAD (95 atoms): 73 s on 8 vCPUs (Intel Xeon).", "LDA relaxations and responses to fields and strains, for 1 phase, in our DFT code (95 atoms): 3,565 s on 16 vCPUs (Intel Xeon).", "HSE06 relaxations and responses to fields and strains, for 1 phase, in our DFT code (95 atoms): 218 s on one H100."]}